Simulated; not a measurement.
{"formula": "CrAgAu6", "space_group": "P4/mmm", "property": "plasma frequency and Fermi velocity", "method": {"name": "r²SCAN", "program": "The DFT code and BoltzTraP2 26.3.1", "known_error": "In our tests on 28 metals, its plasma frequencies missed the measured ones by 13% in the median and were mostly too high, most of all in the magnets Fe and FeSn, at 1.7 and 2.6 times the measured."}, "notes": ["BoltzTraP2 interpolated the bands from 354 irreducible k-points. The sums over the Fermi surface are at 300 K, without spin–orbit coupling. The plasma frequency is Drude's, unscreened. All electrons are taken to have one mean free path λ, which isn't calculated. Correlations that make electrons heavier are left out.", "These are the figures of the magnetic order that is given, and can change much with that order.", "The remaining notes are on the crystal's structure and ground state.", "r²SCAN puts the magnetic metals Cr, Fe and Co too low in energy beside many of their compounds, so one that has been made can seem unstable, most of all where that element is among its competing phases.", "r²SCAN can give a metal moments that are too large, or that the real one lacks, and can choose the wrong order."], "values": {"plasma_frequency_eV": 5.83, "rms_fermi_velocity_1e5_m_per_s": 9.11, "resistivity_times_mean_free_path_1e-16_ohm_m2": 14.1, "lowest_plasma_frequency_eV": 5.59, "highest_plasma_frequency_eV": 5.95, "resistivity_times_mean_free_path_along_best_axis_1e-16_ohm_m2": 13.9, "resistivity_times_mean_free_path_along_worst_axis_1e-16_ohm_m2": 14.7, "spin_polarisation_of_current_percent": -14}, "structure": {"cell": {"a": 4.112, "c": 8.158}, "sites": [["Cr", "1a", 0, 0, 0], ["Ag", "1b", 0, 0, 0.5], ["Au", "1c", 0.5, 0.5, 0], ["Au", "1d", 0.5, 0.5, 0.5], ["Au", "4i", 0, 0.5, 0.246]], "relaxed_in": "r²SCAN", "starting_structure": "a calculated one from the Alexandria database"}, "ground_state": {"method": "r²SCAN", "program": "dft", "energy_above_hull_meV_per_atom": 12, "magnetic_order": "ferromagnetic"}, "notes_on_the_results": {"notes": ["The plasma frequency is 5.95 eV in the ab plane and 5.59 along c, with a root mean square of 5.83.", "The resistivity times λ is 13.9 × 10⁻¹⁶ Ω m² in the ab plane and 14.7 along c, with a harmonic mean of 14.1.", "The mean plasma frequency is 3.82 eV for the majority spin and 4.40 eV for the minority spin, which add in squares. In these sums the two spins have 0.10 and 0.17 states per eV and atom, with root-mean-square velocities of 9.67 and 8.75 × 10⁵ m/s. With one relaxation time, the current's spin polarisation is 14%, in favour of the minority spin."]}, "run_times": {"this_property": ["r²SCAN single point with band energies, 5 runs (8 atoms, 648 k-points, spin-polarised): from 15 s (bands at 65 k-points) to 25 s (bands at 320 k-points) on 16 vCPUs (AMD EPYC), summing to 97 s.", "BoltzTraP2, band interpolation and Boltzmann transport, 3 runs (8 atoms): from 22 s (13 bands, 147 irreducible k-points) to 27 s (12 bands, 65 irreducible k-points) on 4 vCPUs (AMD EPYC), summing to 75 s.", "Together these used 31 vCPU-minutes."]}}